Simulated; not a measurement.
{"formula": "Ca2Ir2InSn3", "space_group": "Cm", "property": "orbital make-up of the electronic states", "method": {"name": "r²SCAN, with Löwdin's projections of the states", "program": "our DFT code", "known_error": "In our tests on 61 crystals, our DFT code and VASP agreed within 0.05 eV on a centre and 1 point on a share nine times in ten, but another choice of orbitals often changes a share by 10 to 60% of itself, and typically moves a centre by 0.1 eV, or by 0.3 for an early metal's d and 0.7 for a metal's p."}, "notes": ["Our DFT code projects the states on free atoms' orbitals, made orthogonal by Löwdin's method, and our own script averages over energy, so counts and shares are approximate.", "A shell's centre is the mean energy of the middle 80% of its filled states, over all its element's atoms, and its marks are the means around their 10% and 90% points. Its count includes its share of the bonds, so a formally empty shell has one too.", "Energies are from the Fermi level, and states are counted down to −12 eV, or −17 for In 5s, In 5p, Sn 5s and Sn 5p. A shell may have gaps between its marks, so its centre is a mean and needn't be a level. Weight in a distant band can pull a mark far out, and the centre too.", "Densities of states are of both spins, and are converged to about 5%, except beside narrow peaks and in dips. Those at the Fermi level are averaged over about 0.1 eV, so beside a steep edge they take in its tail.", "The rest of the states lies in shells that aren't named, such as most elements' outer s, or in no orbital, as between the atoms. Most metals' empty p shells aren't projected on, so their neighbours' counts and shares take in part of that weight.", "The empty d shell of Ca is projected on for the shares, and not for the counts.", "The d shell of Ca is wide enough to take in part of the neighbours' states, so its weight at the Fermi level can be too high.", "These states are calculated without spin–orbit coupling, which would split In 5p, Ir 5d and Sn 5p."], "values": {"filled_shells": {"Ir 5d": {"electrons_per_atom": 8.3, "centre_eV": -2.52, "lower_mark_eV": -4.4, "upper_mark_eV": -1.1}, "In 5s": {"electrons_per_atom": 1.3, "centre_eV": -5.8, "lower_mark_eV": -8.7, "upper_mark_eV": -1.9}, "In 5p": {"electrons_per_atom": 2.4, "centre_eV": -3.0, "lower_mark_eV": -7.7, "upper_mark_eV": -0.5}, "Sn 5s": {"electrons_per_atom": 1.5, "centre_eV": -7.73, "lower_mark_eV": -9.9, "upper_mark_eV": -2.9}, "Sn 5p": {"electrons_per_atom": 2.9, "centre_eV": -3.23, "lower_mark_eV": -6.7, "upper_mark_eV": -0.7}}, "states_at_the_fermi_level_per_eV_per_atom": 0.39, "mean_states_per_eV_per_atom_in_ranges_from_the_fermi_level": {"−1.5 to 0 eV": 0.54, "−0.3 to 0 eV": 0.43, "0 to 0.3 eV": 0.36, "0 to 1.5 eV": 0.3}, "shares_at_the_fermi_level_percent": {"Sn 5p": 32, "Ir 5d": 26, "Ca 3d": 18, "In 5p": 10, "Sn 5s": 3, "In 5s": 1, "the rest": 10}, "states_at_the_fermi_level_per_eV_per_atom_of_its_element": {"Ca 3d": 0.28, "Ir 5d": 0.41, "In 5s": 0.04, "In 5p": 0.33, "Sn 5s": 0.036, "Sn 5p": 0.33}}, "structure": {"cell": {"a": 10.799, "b": 4.354, "c": 7.58, "beta": 90.33}, "sites": [["Ca", "2a", 0, 0, 0], ["Ca", "2a", 0.1354, 0, 0.5013], ["Ir", "2a", 0.279, 0, 0.9974], ["Ir", "2a", 0.8549, 0, 0.5085], ["In", "2a", 0.4257, 0, 0.2985], ["Sn", "2a", 0.4218, 0, 0.7012], ["Sn", "2a", 0.7116, 0, 0.8014], ["Sn", "2a", 0.7183, 0, 0.2058]], "relaxed_in": "r²SCAN", "starting_structure": "a calculated one from the Open Quantum Materials Database"}, "ground_state": {"method": "r²SCAN", "program": "our DFT code", "energy_above_hull_meV_per_atom": 0, "magnetic_order": "none"}, "notes_on_the_results": {"notes": ["Within 1.5 eV of the Fermi level the density of states, per eV and atom and averaged over about 0.1 eV, is highest (0.69) at the lower end of that range. Within 1.5 eV of the Fermi level it is lowest (0.23) at +0.80 eV."]}, "run_times": {"this_property": ["Our DFT code, r²SCAN single point with density of states, 2 runs (8 atoms, 405 k-points, 2,304-point k-mesh for the density of states): 66 to 74 s each on 16 vCPUs (AMD EPYC).", "Of these, the runs added for the analysis of the shells (methods run: r²SCAN) used 18 vCPU-minutes.", "Of these, the runs added for the analysis of the Fermi level (methods run: r²SCAN) used 20 vCPU-minutes.", "A calculation may also rest on runs that weren't added for it."]}}